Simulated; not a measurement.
{"formula": "UNi2Sn", "space_group": "Fm-3m", "property": "Mössbauer parameters", "of": {"nucleus": "119Sn"}, "method": {"name": "r²SCAN", "program": "dft", "known_error": "In our tests its isomer shifts missed 27 measured ones by 0.12 mm/s on average, and its splittings were typically a quarter off, and too large for tin(II)."}, "notes": ["The parameters are for atoms at rest. Velocities are for the γ ray of 23.87 keV. The splitting has the sign of eQVzz, for the excited level's tabulated quadrupole moment Q of −132 mb (Stone, IAEA, INDC(NDS)-0833, 2021).", "The hyperfine field rests on the calculated magnetic order, leaves out its orbital and dipolar parts, and isn't given as a value. At Sb in Pd₂MnSb it was 15% too large (Phys. Rev. C 13, OSTI 7362589).", "The isomer shift is against CaSnO₃ or SnO₂, from the density at the nucleus by a straight line that is fitted to the measured shifts of 27 sites. How well it ranks similar crystals hasn't been tested.", "Spin–orbit coupling is left out, which can move the gradients at and beside U and Sn. In our tests it moved some heavy elements' by next to nothing, and Bi's in Bi₂Se₃ by over half.", "The gradients are those of the magnetic state, whose order, uneven filling of the orbitals or slight distortion can give a site a gradient or an asymmetry that the structure's symmetry forbids.", "The remaining notes are on the crystal's structure and ground state.", "A partly filled 5f shell has several states in r²SCAN, and a calculation can end in one that is up to 0.1 eV per atom above the lowest, with another gap and another ranking of the magnetic orders. In our tests, r²SCAN's volumes for metals with moments on uranium ran from 4% too small to 7% too large.", "DFT can miss strong correlation in the 5f bands of uranium, so the real states at the Fermi level may be quite different.", "r²SCAN can give a metal moments that are too large, or that the real one lacks, and can choose the wrong order."], "caution": "The crystal's structure or ground state is in some doubt; see the notes after the results.", "structure": {"cell": {"a": 6.486}, "sites": [["U", "4a", 0, 0, 0], ["Ni", "8c", 0.25, 0.25, 0.25], ["Sn", "4b", 0.5, 0.5, 0.5]], "relaxed_in": "r²SCAN", "starting_structure": "a measured one from the Crystallography Open Database"}, "values": {"sites": {"Sn": {"isomer_shift_mm_per_s": 1.55, "quadrupole_splitting_mm_per_s": -0.16, "Vzz_1e21_V_per_m2": 1.9, "asymmetry": 0, "Vzz_axis": "along ⟨100⟩", "contact_hyperfine_field_T": null}}}, "ground_state": {"method": "r²SCAN", "program": "dft", "energy_above_hull_meV_per_atom": 49, "magnetic_order": "antiferromagnetic"}, "notes_on_the_results": {"notes": ["At Sn the calculation gives a contact hyperfine field of size 1.0 T.", "By Löwdin's projections, Sn's valence shell holds 1.24 s and 2.91 p electrons, of which the p orbital along the axis of Vzz holds 0.96 electrons, and the two across it 0.97 each on average. These counts move charge from anions to cations, so they compare only between sites with like neighbours, and to about 0.03 electron. In our tests an imbalance of under 0.2 electron followed the gradient poorly. In a few test crystals an s electron was worth about +3.6 mm/s of shift, and a p electron −0.4.", "The structure's symmetry would allow no gradient at Sn, but the magnetic order, or a distortion too slight to be shown, breaks that symmetry.", "The remaining notes are on the crystal's structure and ground state.", "The ground state's moments on uranium are the spins alone, without the orbital moments that spin–orbit coupling brings. The real moments on uranium, and their order, may be quite different, and in many such metals they vanish.", "In its magnetic order, a distortion strains the crystal by up to 1.4%, which is averaged out in the structure that is given."]}, "run_times": {"this_property": ["r²SCAN single point with electric field gradients, 2 runs (8 atoms, spin-polarised): 37 s (1,372 k-points) and 70 s (2,916 k-points) on 16 vCPUs (AMD EPYC).", "r²SCAN single point (8 atoms, 640 k-points, spin-polarised): 66 s on 4 vCPUs (AMD EPYC).", "Together these used 33 vCPU-minutes."]}}